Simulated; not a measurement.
{"formula": "LiLaNpO5", "space_group": "C2/c", "property": "orbital make-up of the electronic states", "method": {"name": "r²SCAN+U (U = 1 eV on Np), with Löwdin's projections of the states", "program": "dft", "known_error": "We haven't tested it with a U on an f shell, and without a U another choice of orbitals often changes a share by 10 to 60% of itself, and typically moves a centre by 0.1 eV, or by 0.3 for an early metal's d and 0.7 for a metal's p."}, "notes": ["The DFT code projects the states on free atoms' orbitals, made orthogonal by Löwdin's method, and our own script averages over energy, so counts and shares are approximate.", "A shell's centre is the mean energy of the middle 80% of its filled states, over all its element's atoms, and its marks are the means around their 10% and 90% points. Its count includes its share of the bonds, so a formally empty shell has one too.", "What a shell has below the lowest energy that is counted, as in the 2s bands of N, O and F, is left out, so its count can be short.", "Energies are from the valence-band top, and states are counted down to −12 eV. A shell may have gaps between its marks, so its centre is a mean and needn't be a level. Weight in a distant band can pull a mark far out, and the centre too.", "The U lowers the filled states of the shell that it acts on and raises the empty ones, so these figures depend on its size.", "In reality the 5f states of Np are much changed by spin–orbit coupling and by correlation, which are left out, so their figures are only a rough guide.", "The shares of the highest filled and the lowest empty state are means over any states that are degenerate with them. Those within 0.3 eV can differ, since a flatter band nearby can outweigh that state.", "The rest of the states lies in shells that aren't named, such as most elements' outer s, or in no orbital, as between the atoms. Most metals' empty p shells aren't projected on, so their neighbours' counts and shares take in part of that weight.", "The d shells of La and Np are wide enough to take in part of the neighbours' states, so their weight in the filled states can be too high.", "The f shell of La is empty in the free atom, so its count is mixed in from other states, and its weight in the filled states depends much on the projection.", "The remaining notes are on the crystal's structure and ground state.", "The ground state's moments on neptunium are the spins alone, without the orbital moments that spin–orbit coupling brings. The real moments on neptunium, and their order, may be quite different, or they may vanish.", "With spin–orbit coupling a gap in r²SCAN+U is usually too narrow, so it needn't be nearer the real one than the gap without.", "r²SCAN+U can choose the wrong magnetic order, or give one to a crystal that really has none."], "caution": "The crystal's structure or ground state is in some doubt; see the notes after the results.", "structure": {"cell": {"a": 6.884, "b": 9.516, "c": 8.05, "beta": 116.66}, "sites": [["Li", "4e", 0, 0.0629, 0.25], ["La", "4e", 0, 0.4182, 0.25], ["Np", "4c", 0.25, 0.25, 0], ["O", "4e", 0, 0.6657, 0.25], ["O", "8f", 0.0298, 0.2063, 0.0866], ["O", "8f", 0.2425, 0.4496, 0.0962]], "relaxed_in": "r²SCAN+U (U = 1 eV on Np)", "starting_structure": "a calculated one from the Alexandria database"}, "values": {"filled_shells": {"La 5d": {"electrons_per_atom": 1.0, "centre_eV": -2.58, "lower_mark_eV": -3.9, "upper_mark_eV": -1.0}, "La 4f": {"electrons_per_atom": 0.2, "centre_eV": -1.7, "lower_mark_eV": -3.1, "upper_mark_eV": -0.7}, "Np 6d": {"electrons_per_atom": 1.6, "centre_eV": -3.35, "lower_mark_eV": -4.1, "upper_mark_eV": -2.2}, "Np 5f": {"electrons_per_atom": 3.6, "centre_eV": -1.46, "lower_mark_eV": -2.9, "upper_mark_eV": -0.2}, "O 2p": {"electrons_per_atom": 4.6, "centre_eV": -2.2, "lower_mark_eV": -3.7, "upper_mark_eV": -0.8}}, "shares_within_0.3_eV_of_the_valence_band_top_percent": {"Np 5f": 72, "O 2p": 24, "the rest": 3}, "shares_within_0.3_eV_of_the_conduction_band_bottom_percent": {"Np 5f": 86, "O 2p": 9, "La 5d": 1, "La 4f": 1, "the rest": 2}, "shares_of_the_highest_filled_state_percent": {"O 2p": 70, "Np 5f": 21, "La 4f": 1, "the rest": 9}, "shares_of_the_lowest_empty_state_percent": {"Np 5f": 86, "O 2p": 8, "La 5d": 2, "La 4f": 1, "the rest": 2}}, "ground_state": {"method": "r²SCAN+U", "program": "dft", "energy_above_hull_meV_per_atom": 42, "magnetic_order": "antiferromagnetic"}, "notes_on_the_results": {"notes": ["The remaining notes are on the crystal's structure and ground state.", "The electrons with a U may settle in several states, and this is the lowest that a search found in this cell."]}, "run_times": {"this_property": ["r²SCAN+U single point with density of states (16 atoms, 100 k-points, 968-point k-mesh for the density of states, spin-polarised): 2.8 min on 16 vCPUs (Intel Xeon)."]}}